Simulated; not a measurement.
{"formula": "LaRu2", "space_group": "Fd-3m", "property": "shifts of the vibrations at Γ with pressure", "method": {"name": "harmonic modes at Γ, from force constants by displacements in r²SCAN, in cells with 2% less and more volume, with the shape and atoms relaxed, in the same magnetic order", "program": "The DFT code, with our own scripts for the modes and their slopes", "known_error": "In our only test on a metal, Sb, the slope was nearly twice the measured one, while in 14 insulators without moments, half of 62 measured slopes, all under 10 cm⁻¹ per GPa, were met within 0.4."}, "notes": ["A Grüneisen parameter is −d ln ν/d ln V, and a slope is that times the frequency over the bulk modulus, both at zero pressure and 0 K.", "A line whose frequency is imaginary or zero is given no shift.", "In our tests, two codes' Grüneisen parameters differed by up to 0.15 for lines above 170 cm⁻¹, and mostly by up to 0.4 for those from 90 to 150, and none under 90 was compared. For a line near 90 cm⁻¹ that pressure softens fast, they were −5.9 and −4.4.", "In our tests on 20 non-magnetic metals in r²SCAN, 1.5 times the k-points along each axis changed the highest line's Grüneisen parameter by 3% or less in 18, and by 10 and 14% in the other two.", "The magnetic order lowers the symmetry, and so splits some lines. Their means are given.", "A negative frequency is an imaginary one.", "The k-points can move a metal's low modes far: in our tests a denser mesh raised one by half in one metal, and made a large imaginary one real in another.", "The remaining notes are on the crystal's structure and ground state.", "A real form can lie above another if it is made at high pressure or temperature. DFT can also misrank two forms, as r²SCAN puts rutile above anatase, and hcp Co above bcc."], "caution": "Some of these results are doubtful; see the notes after them.", "values": {"highest_mode_slope_cm-1_per_GPa": 4.1, "highest_mode_gruneisen_parameter": 2.51, "least_gruneisen_parameter_of_modes_from_50_cm-1": -2.3, "modes": [{"frequency_cm-1": -20, "symmetry": "T1u", "allowed_in": "infrared", "gruneisen_parameter": null, "slope_cm-1_per_GPa": null, "kinetic_energy_and_motion": "Ru 87%"}, {"frequency_cm-1": 86, "symmetry": "Eu", "allowed_in": "neither Raman nor infrared", "gruneisen_parameter": 2.9, "slope_cm-1_per_GPa": 1.8, "kinetic_energy_and_motion": "Ru 100%"}, {"frequency_cm-1": 93, "symmetry": "T2u", "allowed_in": "neither Raman nor infrared", "gruneisen_parameter": -2.3, "slope_cm-1_per_GPa": -1.6, "kinetic_energy_and_motion": "Ru 100%"}, {"frequency_cm-1": 115, "symmetry": "T2g", "allowed_in": "Raman", "gruneisen_parameter": 0.8, "slope_cm-1_per_GPa": 0.7, "kinetic_energy_and_motion": "La 100%"}, {"frequency_cm-1": 139, "symmetry": "T1u", "allowed_in": "infrared", "gruneisen_parameter": 2.0, "slope_cm-1_per_GPa": 2.0, "kinetic_energy_and_motion": "Ru 54%, La 46%"}, {"frequency_cm-1": 227, "symmetry": "A2u", "allowed_in": "neither Raman nor infrared", "gruneisen_parameter": 2.51, "slope_cm-1_per_GPa": 4.1, "kinetic_energy_and_motion": "Ru 100%"}], "bulk_modulus_GPa": 139}, "structure": {"origin_choice": 2, "cell": {"a": 7.69}, "sites": [["La", "8a", 0.125, 0.125, 0.125], ["Ru", "16d", 0.5, 0.5, 0.5]], "relaxed_in": "r²SCAN", "starting_structure": "a measured one from the Crystallography Open Database"}, "ground_state": {"method": "r²SCAN", "program": "dft", "energy_above_hull_meV_per_atom": 62, "magnetic_order": "antiferromagnetic", "kind_of_order_is_decided_in_this_method": false}, "notes_on_the_results": {"notes": ["In frozen waves, with the same functional and other k-points, the mode nearest to the one at 20i cm⁻¹ lies at 44i, so that frequency is doubtful.", "If it's really a metal, free electrons largely hide the infrared lines.", "The lowest frequency is too near zero to tell whether the crystal would distort, since for such a vibration a real one under 20 cm⁻¹ can't be told from an imaginary one.", "Its harmonic spectrum, by frozen waves, has a mode of 44i cm⁻¹ at Γ, so the crystal may distort at 0 K, and all of this is for the undistorted structure. r²SCAN can invent an imaginary mode in a magnetic metal: in our test it gave a stable ferromagnet (hcp Co) a large one, in two programs.", "The remaining notes are on the crystal's structure and ground state.", "Another structure of this formula, one built by analogy with a form of LaOs₂, in space group P6_3/mmc, lies 25 meV per atom below the crystal.", "The magnetic order is undecided, since the lowest states are too close to rank with confidence. DFT often gives a metal weak moments that the real one lacks, so this one's may not be real.", "In its magnetic order, a distortion strains the crystal by up to 2.2%, which is averaged out in the structure that is given.", "The ground state leaves out spin–orbit coupling, which is strong on Ru, and can change or remove the moments, and with them the order and any gap."]}, "run_times": {"this_property": ["r²SCAN relaxation in a fixed cell, 7 runs (12 atoms, 500 k-points, spin-polarised): from 24 s (1 step) to 38 s (3 steps) on 16 vCPUs (AMD EPYC), summing to 3.8 min.", "r²SCAN finite-difference Γ-point phonons with their ground state, 3 runs (12 atoms, 500 k-points, spin-polarised): 15 to 16 min each on 16 vCPUs, summing to 46 min.", "Together these used 13 vCPU-hours."]}}